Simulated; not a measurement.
{"material": "amorphous SiO₂/largely crystalline HfO₂ with an oxide layer of 50% Be and 50% Ho, at 10.9×10¹⁴ cations/cm²", "family": "thinner and thicker dipole layers between amorphous silica and largely crystalline hafnia", "design": {"dopant": "Ho", "codopant": "Be", "share": 50, "cations": 12}, "added_cations_1e14_per_cm2": {"Be": 5.44, "Ho": 5.44}, "method": "Learned potentials made this structure. NEP89 quenched the two films, and PET-MAD relaxed them, and then, with every mass set to 25 u, melted the middle of the stack at 5000 K, held it at 3200 K for 4.5 ps, cooled it to 1400 K in 9 ps and then to 100 K, and relaxed it. r²SCAN in our DFT code at 500 eV (PAW, Γ point, dipole correction) then relaxed it for up to 12 steps, towards 0.12 eV/Å. Atoms tagged 0 stayed where the potentials put them, and those tagged 2 moved as one body. The undoped stacks' and crystalline oxides' values were calculated beforehand in our DFT code, with the same PAW files. A threshold shift is the vacuum step of a blank, which is the same stack with a layer of HfO₂, less this stack's. The learned potential is poor for open 4f shells, so it melted Y in place of Ho, and only the DFT relaxation tells the two apart. There Ho is trivalent, with its 4f electrons held in the core, so their levels are left out of the gap. The blank's layer has as many cations as this one. What HSE06 adds to the blank is taken from a blank with eight. No cell was tested for whether bonds still join the silica to the hafnia.", "check_against_measurements": "At this dose the method failed its check. With La, Al and Y, mean shifts from the blank were 0.37 V off, where predicting no shift gives 0.29, though the three came out in the measured order. From the stack with no layer, which wasn't the check's zero, they were 0.20 V off. The measured values were interpolated or scaled from other doses, and the other elements and quantities are unchecked at this one. No measured shift was compared for Be. No measured shift was compared for Ho.", "limits": "There is no silicon channel, gate metal or fixed charge, and the layer was put at the interface by hand. The potentials have no explicit long-range electrostatics. PET-MAD's energies favour large dipoles more than r²SCAN's do, so it probably exaggerates differences between layers. The slab's free faces can set its gap. The melt's height is fixed by an assumed volume for each oxide, which the added thickness mostly repeats.", "note": "This is one small glass. Its step scatters from glass to glass by 0.6 to 1.2 V, depending on the layer, so only the mean of many is a prediction. A state's shares are as our DFT code divides it among the atoms, and another division would give other shares.", "caution": "Some of these results are doubtful; see the notes after them.", "zero_of_the_shifts": "The blank only adds HfO₂ to HfO₂, which should shift nothing, yet its vacuum step lies 0.41 ± 0.05 V from that of the stack with no layer, for an unknown cause. So the zero of these shifts is unsure by about that much, and those from the blank were mostly more negative than the measured ones. This layer's mean shift is negative from the blank and positive from the stack with no layer, so the calculation doesn't show which way it moves a threshold.", "threshold_shift_of_all_cells_V": {"mean": -0.375, "standard_error": 0.075, "cells": 128, "mean_from_the_stack_with_no_layer": 0.035}, "r2SCAN": {"vacuum_step_hafnia_less_silica_eV": -0.945, "slab_gap_eV": 4.341, "highest_filled_state_shares": {"Si": 0.01, "O": 0.95, "Hf": 0.01, "Ho": 0.01, "Be": 0.02}, "lowest_empty_state_shares": {"Si": 0.01, "O": 0.43, "Hf": 0.53, "Ho": 0.02, "Be": 0.01}, "threshold_shift_V": -1.026, "largest_force_left_eV_per_angstrom": 0.034, "dopants": {"Be": {"effective_coordination_number": 2.95, "oxygen_bond_angstrom": 1.546, "share_of_its_oxygens_on_Si": 0.38, "share_of_its_oxygens_on_Hf": 0.5}, "Ho": {"effective_coordination_number": 5.33, "oxygen_bond_angstrom": 2.244, "share_of_its_oxygens_on_Si": 0.42, "share_of_its_oxygens_on_Hf": 0.58}}, "Si_O_Si_bridges": 40, "oxygens_on_one_Si": 15, "O_O_bonds": 0}, "structure_from_the_learned_potentials": {"cell_angstrom": [10.5, 10.5, 29.0], "elements": "Si O Si O O Si Si O Si O O O O Si O Si O O O O Si O Si O O Si Si Si O O O O Si O O Si O O O Si O O O Si O Si O O O O O O O Si Si O O O O O O O Si Si Si O Si O O Si O O O Hf O O O Hf Hf O Hf O O O O O O O O O O Hf O O O Hf O O O Hf O O O O O Hf O O O Hf O Hf O Hf Hf O Hf O O O O O Hf Hf O Hf Hf O O O Hf O Hf Hf O O Hf O O O Hf O Hf Hf O O O O Ho O Be Ho Be Be Ho O O O O O O Ho O Be O Be Ho Be O Ho O", "tags": "000011000110111111111010000111101010110101001101010011001110000000001100122111212212122122211111112122112221221221221211122211112212211221222111111111111111111111111111111", "positions_angstrom": [[4.75, 7.036, 8.547], [2.42, 5.132, 5.801], [0.911, 1.338, 6.066], [9.968, 1.146, 5.297], [7.028, 2.177, 12.884], [7.226, 5.562, 9.234], [4.015, 5.354, 6.179], [6.361, 6.863, 8.757], [9.177, 10.267, 5.73], [9.894, 7.857, 9.373], [4.669, 2.116, 11.649], [8.077, 5.046, 7.9], [9.878, 4.86, 12.588], [3.944, 9.507, 12.735], [6.014, 4.772, 10.029], [9.968, 9.634, 15.747], [3.139, 4.446, 10.107], [8.261, 7.982, 11.822], [4.398, 0.902, 9.191], [1.837, 8.692, 9.786], [1.766, 4.752, 9.284], [4.184, 5.686, 7.788], [1.422, 8.567, 11.39], [8.884, 2.545, 8.012], [4.571, 6.675, 5.391], [6.017, 2.934, 6.154], [1.333, 4.062, 6.395], [5.055, 0.896, 10.682], [9.129, 1.092, 12.183], [6.027, 6.252, 14.079], [0.543, 9.859, 11.751], [9.097, 10.41, 7.37], [0.103, 4.515, 14.013], [2.568, 8.235, 5.41], [1.119, 1.884, 11.585], [8.727, 3.839, 7.038], [7.229, 1.154, 16.112], [6.609, 1.094, 10.014], [7.56, 3.459, 5.949], [9.383, 7.419, 10.869], [10.188, 4.301, 6.401], [4.763, 10.002, 11.413], [1.618, 2.688, 5.56], [0.97, 7.788, 8.763], [1.59, 6.3, 8.833], [10.468, 0.817, 11.304], [4.386, 8.223, 7.487], [8.557, 3.278, 10.844], [6.209, 0.022, 7.406], [9.877, 0.729, 9.777], [0.701, 8.116, 7.228], [10.209, 9.089, 5.209], [0.428, 4.422, 10.164], [9.566, 4.456, 11.036], [6.171, 10.5, 5.776], [0.667, 1.459, 7.666], [8.622, 5.823, 10.383], [4.461, 5.07, 12.204], [4.243, 6.808, 10.075], [5.818, 1.536, 5.314], [7.659, 10.104, 5.2], [1.819, 3.884, 7.916], [4.148, 8.184, 5.864], [5.887, 1.155, 8.515], [1.2, 8.951, 5.924], [4.926, 4.071, 5.761], [9.696, 1.158, 8.256], [5.078, 9.391, 5.274], [0.382, 7.294, 11.593], [4.489, 5.251, 10.634], [1.77, 10.483, 5.936], [5.759, 2.565, 7.724], [1.413, 0.786, 20.186], [4.254, 2.525, 23.376], [0.254, 9.529, 21.788], [3.928, 2.684, 18.115], [4.626, 2.609, 14.159], [5.522, 9.472, 19.75], [6.92, 7.775, 22.273], [3.52, 0.595, 16.581], [4.257, 6.024, 23.375], [3.111, 0.776, 23.798], [1.321, 2.404, 18.218], [5.553, 7.774, 23.745], [6.586, 4.324, 20.056], [0.256, 6.027, 21.787], [5.505, 9.528, 21.789], [7.165, 7.563, 15.986], [0.301, 4.275, 23.742], [8.03, 2.525, 21.984], [8.033, 6.025, 21.982], [2.642, 4.316, 18.399], [6.743, 9.547, 18.143], [9.318, 2.723, 17.585], [1.412, 4.271, 20.079], [5.25, 6.047, 19.699], [6.168, 4.329, 16.391], [4.236, 0.61, 19.654], [8.361, 4.275, 23.795], [10.491, 6.116, 19.582], [5.502, 2.526, 21.789], [3.113, 7.776, 23.797], [8.815, 9.601, 14.579], [1.304, 7.72, 20.168], [0.251, 2.524, 21.785], [9.506, 2.524, 23.372], [3.11, 4.276, 23.8], [1.624, 9.688, 18.105], [5.552, 4.274, 23.745], [9.509, 9.524, 23.376], [9.459, 0.744, 19.359], [9.505, 6.024, 23.373], [0.304, 0.776, 23.744], [5.484, 6.192, 16.055], [1.669, 4.275, 22.272], [2.783, 9.526, 21.985], [0.367, 2.597, 16.367], [5.505, 6.025, 21.788], [6.738, 0.756, 20.134], [9.403, 7.92, 19.379], [1.083, 5.716, 17.894], [8.363, 0.777, 23.8], [4.256, 9.526, 23.374], [6.919, 0.775, 22.274], [0.767, 8.75, 15.525], [0.307, 9.457, 19.594], [7.911, 7.811, 17.857], [4.081, 4.334, 19.961], [2.78, 2.526, 21.987], [2.783, 6.024, 21.985], [5.272, 2.588, 19.726], [5.553, 0.777, 23.747], [1.669, 0.775, 22.27], [2.712, 0.837, 18.41], [4.117, 7.869, 16.497], [8.031, 9.526, 21.991], [1.671, 7.775, 22.271], [9.391, 4.325, 19.709], [8.362, 7.772, 23.799], [0.303, 7.777, 23.743], [6.918, 4.275, 22.271], [3.936, 5.829, 17.938], [7.832, 0.765, 18.069], [10.415, 2.567, 19.707], [3.855, 5.406, 14.899], [4.235, 7.942, 19.264], [2.105, 3.767, 16.293], [2.772, 8.42, 12.274], [7.135, 8.108, 13.812], [6.648, 7.758, 20.193], [4.734, 5.557, 13.607], [2.793, 2.333, 12.838], [5.554, 2.45, 12.97], [10.492, 5.907, 16.739], [8.474, 1.32, 14.318], [9.183, 9.495, 17.202], [9.883, 3.147, 14.627], [3.087, 0.157, 13.513], [5.004, 8.894, 13.77], [6.596, 2.387, 18.231], [9.177, 6.122, 17.584], [7.74, 4.353, 18.068], [0.031, 5.547, 15.246], [3.778, 7.403, 17.888], [10.475, 0.763, 15.722], [2.604, 4.564, 15.047], [2.869, 9.339, 15.532], [8.024, 2.116, 11.685], [6.5, 6.298, 18.105], [5.244, 2.302, 16.21], [1.69, 4.123, 13.781]]}, "structure_after_r2SCAN": {"cell_angstrom": [10.5, 10.5, 29.0], "elements": "Si O Si O O Si Si O Si O O O O Si O Si O O O O Si O Si O O Si Si Si O O O O Si O O Si O O O Si O O O Si O Si O O O O O O O Si Si O O O O O O O Si Si Si O Si O O Si O O O Hf O O O Hf Hf O Hf O O O O O O O O O O Hf O O O Hf O O O Hf O O O O O Hf O O O Hf O Hf O Hf Hf O Hf O O O O O Hf Hf O Hf Hf O O O Hf O Hf Hf O O Hf O O O Hf O Hf Hf O O O O Ho O Be Ho Be Be Ho O O O O O O Ho O Be O Be Ho Be O Ho O", "tags": "000011000110111111111010000111101010110101001101010011001110000000001100122111212212122122211111112122112221221221221211122211112212211221222111111111111111111111111111111", "positions_angstrom": [[4.75, 7.036, 8.547], [2.42, 5.132, 5.801], [0.911, 1.338, 6.066], [9.968, 1.146, 5.297], [6.958, 2.242, 12.78], [7.209, 5.555, 9.215], [4.015, 5.354, 6.179], [6.361, 6.863, 8.757], [9.177, 10.267, 5.73], [9.887, 7.836, 9.346], [4.618, 2.169, 11.543], [8.077, 5.046, 7.9], [9.795, 4.947, 12.457], [3.877, 9.614, 12.7], [5.983, 4.74, 9.96], [9.938, 9.713, 15.573], [3.091, 4.436, 10.106], [8.197, 8.048, 11.748], [4.4, 0.871, 9.166], [1.801, 8.721, 9.787], [1.738, 4.765, 9.264], [4.184, 5.686, 7.788], [1.375, 8.624, 11.389], [8.884, 2.545, 8.012], [4.571, 6.675, 5.391], [6.017, 2.934, 6.154], [1.333, 4.062, 6.395], [5.045, 0.911, 10.658], [9.047, 1.133, 12.089], [5.971, 6.409, 13.897], [0.52, 9.927, 11.753], [9.097, 10.41, 7.37], [0.071, 4.586, 13.834], [2.568, 8.235, 5.41], [1.029, 1.978, 11.524], [8.727, 3.839, 7.038], [7.164, 1.259, 15.923], [6.606, 1.12, 10.012], [7.56, 3.459, 5.949], [9.342, 7.463, 10.843], [10.188, 4.301, 6.401], [4.792, 10.024, 11.409], [1.618, 2.688, 5.56], [0.97, 7.788, 8.763], [1.617, 6.317, 8.823], [10.421, 0.862, 11.278], [4.386, 8.223, 7.487], [8.487, 3.312, 10.73], [6.209, 0.022, 7.406], [9.861, 0.698, 9.755], [0.701, 8.116, 7.228], [10.209, 9.089, 5.209], [0.358, 4.457, 10.072], [9.494, 4.489, 10.933], [6.171, 10.5, 5.776], [0.667, 1.459, 7.666], [8.561, 5.859, 10.34], [4.477, 4.989, 12.141], [4.234, 6.793, 10.069], [5.818, 1.536, 5.314], [7.659, 10.104, 5.2], [1.819, 3.884, 7.916], [4.148, 8.184, 5.864], [5.887, 1.155, 8.515], [1.2, 8.951, 5.924], [4.926, 4.071, 5.761], [9.696, 1.158, 8.256], [5.078, 9.391, 5.274], [0.329, 7.361, 11.596], [4.474, 5.22, 10.58], [1.77, 10.483, 5.936], [5.759, 2.565, 7.724], [1.396, 0.854, 19.92], [4.226, 2.623, 23.112], [0.225, 9.626, 21.523], [3.893, 2.796, 17.886], [4.543, 2.754, 14.023], [5.466, 9.571, 19.495], [6.892, 7.873, 22.009], [3.52, 0.725, 16.364], [4.228, 6.121, 23.11], [3.082, 0.873, 23.533], [1.286, 2.512, 17.993], [5.524, 7.871, 23.481], [6.549, 4.43, 19.799], [0.228, 6.125, 21.523], [5.476, 9.625, 21.525], [7.111, 7.687, 15.828], [0.273, 4.372, 23.478], [8.002, 2.623, 21.72], [8.004, 6.123, 21.718], [2.594, 4.42, 18.156], [6.682, 9.661, 17.89], [9.283, 2.856, 17.345], [1.371, 4.362, 19.835], [5.196, 6.129, 19.464], [6.117, 4.44, 16.179], [4.216, 0.719, 19.41], [8.332, 4.373, 23.531], [10.44, 6.224, 19.347], [5.473, 2.624, 21.524], [3.084, 7.874, 23.532], [8.749, 9.72, 14.442], [1.283, 7.825, 19.887], [0.222, 2.622, 21.52], [9.477, 2.622, 23.108], [3.081, 4.374, 23.536], [1.645, 9.788, 17.812], [5.523, 4.372, 23.481], [9.48, 9.622, 23.111], [9.435, 0.863, 19.12], [9.477, 6.122, 23.108], [0.276, 0.874, 23.48], [5.431, 6.32, 15.882], [1.64, 4.373, 22.007], [2.754, 9.624, 21.721], [0.34, 2.685, 16.155], [5.476, 6.122, 21.524], [6.723, 0.843, 19.872], [9.366, 8.023, 19.205], [1.035, 5.804, 17.66], [8.334, 0.875, 23.536], [4.228, 9.623, 23.11], [6.89, 0.873, 22.01], [0.722, 8.823, 15.3], [0.293, 9.555, 19.306], [7.841, 7.912, 17.729], [4.034, 4.429, 19.736], [2.751, 2.624, 21.722], [2.755, 6.122, 21.721], [5.234, 2.705, 19.481], [5.524, 0.875, 23.482], [1.64, 0.872, 22.006], [2.689, 0.964, 18.176], [4.061, 7.997, 16.359], [8.002, 9.623, 21.727], [1.642, 7.873, 22.007], [9.337, 4.432, 19.481], [8.333, 7.87, 23.535], [0.275, 7.874, 23.479], [6.89, 4.373, 22.007], [3.877, 5.939, 17.73], [7.782, 0.866, 17.878], [10.364, 2.694, 19.464], [3.801, 5.55, 14.741], [4.186, 8.029, 19.09], [2.087, 3.841, 16.06], [2.738, 8.49, 12.256], [7.035, 8.274, 13.718], [6.652, 7.875, 19.9], [4.71, 5.64, 13.479], [2.754, 2.458, 12.684], [5.491, 2.578, 12.852], [10.424, 6.009, 16.544], [8.441, 1.417, 14.188], [9.194, 9.557, 17.053], [9.905, 3.171, 14.386], [3.002, 0.313, 13.36], [4.887, 9.048, 13.807], [6.571, 2.509, 18.01], [9.125, 6.241, 17.401], [7.691, 4.458, 17.826], [-0.069, 5.579, 15.082], [3.69, 7.503, 17.723], [10.438, 0.841, 15.564], [2.578, 4.668, 14.838], [2.816, 9.448, 15.425], [7.944, 2.15, 11.572], [6.451, 6.371, 17.884], [5.214, 2.397, 16.018], [1.666, 4.27, 13.568]]}, "notes_on_the_results": {"known_limit": "Where our DFT code holds a lanthanide's 4f shell in the core, it uses pslibrary's PAW files with an added f projector. That projector was set by agreement with VASP, so a repeat in VASP isn't wholly independent. "}, "run_times": ["melt and quench of 2 cells with the learned potential PET-MAD, 64 runs (171 atoms): 2,297 to 5,352 s each on 4 vCPUs (AMD EPYC, Intel Xeon).", "r²SCAN relaxation in our DFT code, 128 runs (171 atoms): 134 to 730 s each on 16 vCPUs (AMD EPYC, Intel Xeon).", "HSE06 single point in our DFT code, 4 runs (171 atoms): 404 to 484 s each on 16 vCPUs (AMD EPYC)."]}